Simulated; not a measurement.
{"material": "amorphous Si₃N₄", "defect": "Br in place of N", "method": "These results are calculated by density functional theory, in the hybrid HSE06 unless a key names another functional. The film is modelled by 6 periodic cells, with no surface, which were chosen from 32 for a low energy, a wide gap and few dangling bonds. First learned NEP potentials quenched them from the melt at about 20 K/ps and a chosen density, with springs against gas molecules, and the learned PET-MAD-S 1.6 annealed those. r²SCAN then aged each by keeping whichever of over 100 local disturbances lowered it, and r²SCAN+rVV10 relaxed it to zero stress. Plain r²SCAN then relaxed its atoms once more. Each site is a random N atom of a cell. The film only relaxes about the defect, and isn't melted or annealed with it, so an impurity that was there during growth may be bonded otherwise. Our plane-wave PAW DFT code relaxed each charge at fixed volume and spin, first in r²SCAN (500 eV) from distorted starts and from the neighbouring charges' structures, and then in HSE06 (450 eV) from the best of those, at Γ. Spin–orbit coupling and zero-point motion are left out. Charged cells have Kumagai and Oba's correction, and vertical levels that of Gake et al., both in our own code, with the film's dielectric constants from perturbation theory in r²SCAN, at Γ in one to three of its cells.", "known_error": "In our tests, mostly on vacancies, H and main-group guests in oxides and nitrides, a site's thermodynamic level in HSE06 moved by 0.05 eV in VASP at the same structures (root mean square), by 0.2 in a cell four times as large, and by 0.2 with 60% more starts, which moved a mean of six sites by 0.1. Most hardly moved, and a few by 1 eV or more. Those starts moved HSE06's vertical levels by 0.4 eV, and formation energies in both HSE06 and r²SCAN by 0.2, apart from two sites in Si₃N₄. Where we compared them, HSE06's gaps of such cells lay from about 1.5 eV under measured ones (SiO₂ and AlN) to about 1 over (Nb₂O₅), so whether a level near an edge is in a real film's gap isn't settled.", "check_against_measurements": "We found no measured level of an identified defect in an amorphous nitride. In HSE06, eleven vertical levels in amorphous oxides were 0.9 eV from measured absorption, photoemission and detrapping energies (root mean square), which misses our bar of 0.6, though an absorption also has the attraction that these leave out. The error in a change was 1.2 eV, against 2.1 for predicting none. HSE06's thermodynamic levels in two silicate glasses failed against redox potentials in melts: under 80% of pairs were in order, and changes were worse than predicting none. A melt compensates each charge and these cells don't, and the errors follow the defect's charge, by about 1 eV for each unit.", "warnings": ["Some of these results are doubtful; see the notes after them."], "definitions": "A level is the Fermi level at which two relaxed charges are equal in energy, whatever barrier lies between them. A vertical level keeps the atoms of its first charge, and has no attraction between electron and hole. Each method's edges are its own highest filled and lowest empty levels of the same cell with nothing added. They can be tail states, and they and the film's own traps can lie on the miscoordinated atoms that a fast quench leaves. U is the level at which a charge gains an electron less that at which it loses one. It is given only at sites where every carrier is on or beside the defect, so its mean needn't be the difference of the mean levels. A carrier counts as spread if under about half of it lies in a sphere of 15 atoms' volume. So small a cell can't hold a shallow, hydrogen-like state. A state with no unpaired electron is spin-restricted. Each method has its own state of each charge, which is the lowest that it found, except that one with a spread carrier has to be 0.7 eV lower to count, and one with a carrier trapped elsewhere 0.5 eV. Charges that weren't tried can be lower, as the film itself can trap further carriers. A bond is any contact within 0.45 Å of the covalent radii's sum that no third atom bridges at over 80°. Formation energies have the Fermi level at the method's own valence edge, and exchange atoms with solid Br₂ and N₂ molecules. They leave out what the glass itself gained, where undoing the defect shows a gain. An atom's spin or share is that in its Voronoi cell.", "charges_tried": ["+2", "+1", "0", "−1"], "site": "6 of 6", "place_angstrom": [10.99, 0.88, 2.86], "bonds_of_the_N_that_was_there_in_r2scan": "Si at 1.72, Si at 1.73, Si at 1.73 Å", "the_host_cells_atoms_by_number_of_bonds_in_r2scan": {"N": {"2": 1, "3": 60, "4": 3}, "Si": {"4": 46, "5": 2}}, "structure_before_relaxing_made_from_the_r2scan_host": {"lattice_angstrom": [[10.866, -0.088, 0.295], [-0.088, 10.494, 0.04], [0.295, 0.04, 10.724]], "positions_angstrom": {"N1": [0.56, 8.47, 8.02], "N2": [6.77, 1.31, 4.65], "N3": [5.46, 4.02, 6.15], "N4": [11.08, 0.32, 6.67], "N5": [6.6, 5.44, 7.87], "N6": [0.58, 2.93, 6.94], "N7": [1.44, 10.17, 0.39], "N8": [7.88, 6.0, 10.3], "N9": [8.5, 2.17, 2.71], "N10": [9.16, 0.1, 4.57], "N11": [7.4, 5.54, 5.11], "N12": [8.8, 4.0, 6.97], "N13": [10.14, 1.67, 0.5], "N14": [2.56, 9.46, 6.2], "N15": [0.53, 8.18, 5.36], "N16": [10.78, 8.97, 2.85], "N17": [2.85, 3.93, 5.92], "N18": [7.27, 5.29, 2.46], "N19": [3.77, 9.6, 8.88], "N20": [6.74, 8.08, 8.52], "N21": [9.9, 2.83, 4.82], "N22": [2.49, 5.02, 10.79], "N23": [3.82, 8.86, 0.98], "N24": [2.73, 0.16, 2.77], "N25": [8.17, 10.1, 2.03], "N26": [4.64, 6.51, 2.17], "N27": [5.17, 9.72, 3.69], "N28": [9.37, 2.07, 8.68], "N29": [5.74, 4.02, 1.01], "N30": [5.74, 1.39, 2.04], "N31": [5.2, 10.49, 7.02], "N32": [3.22, 2.82, 1.86], "N33": [2.08, 2.42, 10.16], "N34": [2.97, 1.57, 7.5], "N35": [4.16, 4.04, 8.75], "N36": [0.48, 3.46, 2.01], "N37": [0.36, 0.39, 8.91], "N38": [8.87, 3.8, 0.54], "N39": [10.94, 6.4, 10.22], "N40": [3.0, 8.14, 3.52], "N41": [2.31, 6.0, 8.01], "N42": [2.71, 6.46, 5.18], "N43": [4.73, 4.79, 3.91], "N44": [5.19, 7.09, 4.96], "N45": [8.89, 6.88, 6.83], "N46": [2.33, 7.55, 10.11], "N47": [9.02, 7.32, 1.6], "N48": [9.65, 6.61, 4.09], "N49": [7.03, 9.1, 5.88], "N50": [7.68, 1.71, 10.8], "N51": [6.64, 2.66, 8.36], "N52": [9.05, 9.47, 7.54], "N53": [0.88, 6.53, 1.98], "N54": [0.31, 5.39, 5.89], "N55": [9.08, 8.6, 9.98], "N56": [6.46, 8.27, 0.68], "N57": [6.57, 10.36, 9.38], "N58": [4.82, 1.87, 10.21], "N59": [4.96, 6.52, 9.99], "N60": [7.26, 7.85, 3.43], "N61": [4.25, 1.96, 4.33], "N62": [1.7, 2.18, 4.42], "N63": [8.2, 1.24, 6.52], "Si64": [0.89, 9.34, 6.56], "Si65": [2.95, 9.13, 10.43], "Si66": [10.32, 6.74, 5.67], "Si67": [1.88, 3.47, 0.88], "Si68": [6.73, 0.32, 6.06], "Si69": [2.07, 5.41, 6.33], "Si70": [3.76, 9.37, 2.68], "Si71": [5.75, 5.49, 5.22], "Si72": [10.85, 1.45, 8.01], "Si73": [4.27, 3.53, 5.05], "Si74": [6.41, 1.53, 9.67], "Si75": [9.79, 2.87, 1.7], "Si76": [5.62, 3.99, 7.84], "Si77": [1.17, 6.35, 0.41], "Si78": [3.48, 2.45, 9.13], "Si79": [1.11, 10.22, 2.11], "Si80": [9.62, 10.22, 3.07], "Si81": [3.46, 5.54, 9.41], "Si82": [9.39, 6.96, 10.65], "Si83": [1.24, 7.14, 8.8], "Si84": [5.44, 9.52, 8.44], "Si85": [6.53, 6.42, 9.26], "Si86": [8.01, 6.3, 3.68], "Si87": [8.48, 1.75, 4.43], "Si88": [5.54, 5.07, 2.37], "Si89": [2.92, 1.78, 3.28], "Si90": [7.44, 4.7, 0.83], "Si91": [7.69, 8.43, 1.91], "Si92": [6.12, 8.46, 4.52], "Si93": [4.84, 7.47, 0.77], "Si94": [11.19, 2.34, 3.77], "Si95": [7.95, 5.44, 6.74], "Si96": [9.18, 2.37, 10.31], "Si97": [10.43, 7.3, 2.68], "Si98": [4.79, 2.54, 1.08], "Si99": [10.35, 3.78, 6.24], "Si100": [3.87, 6.66, 3.83], "Si101": [8.17, 2.56, 7.61], "Si102": [7.41, 8.99, 9.97], "Si103": [7.93, 8.29, 7.11], "Si104": [7.45, 1.14, 1.7], "Si105": [10.16, 9.35, 8.9], "Si106": [2.25, 8.09, 5.03], "Si107": [3.48, 10.44, 7.3], "Si108": [5.49, 0.96, 3.66], "Si109": [2.04, 2.47, 6.17], "Si110": [0.99, 1.05, 10.33], "Si111": [9.46, 0.06, 6.2], "Br112": [10.99, 0.88, 2.86]}}, "gap_in_hse06_ev": 3.91, "gap_in_r2scan_ev": 3.02, "levels": [{"charges": "+2/+1", "above_valence_edge_in_hse06_ev": 2.63, "below_conduction_edge_in_hse06_ev": 1.28, "above_valence_edge_in_r2scan_ev": 2.02, "notes_on_hse06": ["Here the spin changes on the atoms beside the Br, and hardly on the Br itself."]}, {"charges": "+1/0", "above_valence_edge_in_hse06_ev": 0.85, "below_conduction_edge_in_hse06_ev": 3.06, "above_valence_edge_in_r2scan_ev": 0.39, "notes_on_hse06": ["Here the spin changes on the atoms beside the Br, and hardly on the Br itself."]}, {"charges": "0/−1", "above_valence_edge_in_hse06_ev": 2.71, "below_conduction_edge_in_hse06_ev": 1.2, "above_valence_edge_in_r2scan_ev": 2.01, "notes_on_hse06": ["Here a carrier lies mainly on the film's atoms beyond the defect's first neighbours at charge −1, in a trap that the film has anyway or that the defect made."]}, {"charges": "+2/0", "above_valence_edge_in_hse06_ev": 1.74, "below_conduction_edge_in_hse06_ev": 2.17, "above_valence_edge_in_r2scan_ev": 1.21}], "vertical_levels": [{"from_charge": "+1", "to_charge": "+2", "above_valence_edge_in_hse06_ev": 0.45, "below_conduction_edge_in_hse06_ev": 3.47}, {"from_charge": "+1", "to_charge": "0", "above_valence_edge_in_hse06_ev": 3.0, "below_conduction_edge_in_hse06_ev": 0.92}, {"from_charge": "0", "to_charge": "−1", "above_valence_edge_in_hse06_ev": 3.93, "below_conduction_edge_in_hse06_ev": -0.01, "notes_on_hse06": ["Here it lies within the conduction band."]}], "u_by_charge_in_hse06_ev": {"+1": -1.78}, "states_in_hse06": [{"charge": "+2", "unpaired_electrons": 0, "lowest_of_the_charges_tried_at_fermi_levels": "below 1.74 eV", "formation_energy_in_r2scan_ev": 3.9, "correction_included_in_hse06_ev": 0.89, "bonds_of_the_added_Br": "Si at 2.31, Si at 2.31, Si at 2.74 Å", "unpaired_electrons_tried_in_either_method": [0], "starts": {"HSE06": 1, "r²SCAN": 8}, "largest_force_ev_per_angstrom": 0.014, "relaxed_positions_of_atoms_that_moved_over_0.15_angstrom": {"N2": [6.72, 1.15, 4.5], "N7": [1.38, 9.79, 0.42], "N12": [8.86, 4.05, 7.13], "N16": [10.47, 8.79, 2.91], "N17": [2.94, 4.11, 5.97], "N24": [3.58, 0.62, 2.66], "N27": [5.15, 9.53, 3.65], "N30": [5.84, 1.53, 2.06], "N32": [3.27, 3.09, 1.89], "N33": [2.14, 2.28, 10.29], "N36": [0.44, 3.61, 2.02], "N40": [2.38, 8.73, 3.16], "N41": [2.34, 6.09, 7.84], "N42": [2.62, 6.64, 4.85], "N46": [2.42, 7.41, 9.93], "N47": [8.91, 7.17, 1.5], "N48": [9.67, 6.35, 4.03], "N53": [0.86, 7.03, 1.68], "N61": [4.3, 2.07, 4.48], "N62": [1.79, 2.47, 4.45], "Si65": [3.0, 9.02, 10.29], "Si69": [2.1, 5.57, 6.19], "Si70": [3.77, 9.51, 2.54], "Si71": [5.83, 5.47, 5.35], "Si77": [1.12, 6.34, 0.2], "Si79": [1.16, 8.76, 1.9], "Si80": [9.42, 10.06, 3.11], "Si83": [1.23, 7.14, 8.64], "Si89": [3.05, 2.04, 3.31], "Si94": [11.25, 2.8, 3.92], "Si97": [10.17, 7.16, 2.63], "Si100": [4.05, 6.45, 3.9], "Si106": [2.1, 8.28, 4.78], "Si108": [5.26, 0.88, 3.54], "Si109": [2.13, 2.64, 6.24], "Si110": [1.03, 0.89, 10.49], "Br112": [11.51, 0.72, 2.95]}}, {"charge": "+1", "unpaired_electrons": 1, "carriers": "on or beside the defect", "formation_energy_in_r2scan_ev": 5.92, "correction_included_in_hse06_ev": 0.34, "bonds_of_the_added_Br": "Si at 2.31, Si at 2.33, Si at 2.62, Si at 2.74 Å", "atoms_with_most_spin": [{"atom": "Si79", "spin": 0.47, "from_the_added_atom_angstrom": 2.6, "bonds": "N at 1.74, N at 1.80, N at 1.81, Br at 2.62 Å"}, {"atom": "N7", "spin": 0.1, "from_the_added_atom_angstrom": 2.9, "bonds": "Si at 1.76, Si at 1.79, Si at 1.81 Å"}], "other_minima": [{"uncorrected_energy_over_this_in_hse06_ev": -0.15, "unpaired_electrons": 1, "carriers": "some trapped elsewhere in the film"}], "unpaired_electrons_tried_in_either_method": [1], "starts": {"HSE06": 2, "r²SCAN": 16}, "largest_force_ev_per_angstrom": 0.025, "relaxed_positions_of_atoms_that_moved_over_0.15_angstrom": {"N2": [6.71, 1.21, 4.52], "N7": [1.33, 9.82, 0.25], "N16": [10.44, 8.82, 2.88], "N17": [2.91, 4.0, 6.04], "N24": [3.49, 0.47, 2.85], "N27": [5.32, 9.58, 3.57], "N32": [3.24, 2.98, 1.89], "N33": [2.11, 2.3, 10.26], "N36": [0.43, 3.61, 2.02], "N46": [2.43, 7.41, 9.95], "N47": [8.93, 7.16, 1.51], "N48": [9.7, 6.34, 4.04], "N53": [0.9, 7.1, 1.71], "N60": [7.39, 7.76, 3.46], "N61": [4.3, 2.09, 4.47], "N62": [1.76, 2.42, 4.46], "Si65": [3.01, 9.03, 10.29], "Si77": [1.15, 6.35, 0.26], "Si79": [1.12, 8.89, 1.79], "Si80": [9.39, 10.09, 3.07], "Si89": [3.03, 1.97, 3.34], "Si94": [11.24, 2.78, 3.91], "Si97": [10.2, 7.18, 2.65], "Si108": [5.26, 0.87, 3.57], "Si110": [1.01, 0.92, 10.41], "Br112": [11.52, 0.71, 2.91]}}, {"charge": "0", "unpaired_electrons": 0, "carriers": "on or beside the defect", "lowest_of_the_charges_tried_at_fermi_levels": "above 1.74 eV and below 2.71 eV", "formation_energy_in_r2scan_ev": 6.32, "bonds_of_the_added_Br": "Si at 2.30, Si at 2.43, Si at 2.58, Si at 2.59 Å", "shortest_new_or_shortened_unbridged_contacts_between_the_films_cations": ["Si70–Si79 at 2.23 Å"], "unpaired_electrons_tried_in_either_method": [0, 2], "starts": {"HSE06": 1, "r²SCAN": 22}, "largest_force_ev_per_angstrom": 0.032, "relaxed_positions_of_atoms_that_moved_over_0.15_angstrom": {"N7": [1.28, 9.84, 0.09], "N9": [8.72, 1.8, 2.7], "N12": [8.86, 4.09, 7.12], "N16": [10.31, 9.03, 2.67], "N17": [2.93, 4.01, 6.05], "N21": [9.87, 3.06, 4.78], "N23": [3.68, 8.75, 0.84], "N24": [3.58, 0.41, 2.87], "N25": [7.89, 10.0, 1.99], "N27": [5.47, 9.81, 4.3], "N36": [0.44, 3.62, 1.99], "N40": [3.23, 8.24, 3.6], "N46": [2.37, 7.39, 9.9], "N47": [8.84, 7.16, 1.53], "N49": [7.15, 9.01, 5.93], "N53": [0.81, 7.21, 1.67], "N61": [4.26, 2.08, 4.46], "N62": [1.77, 2.46, 4.46], "N63": [8.45, 1.49, 6.38], "Si65": [2.96, 9.0, 10.19], "Si68": [6.4, 0.05, 5.61], "Si70": [3.07, 9.39, 2.38], "Si77": [1.1, 6.37, 0.26], "Si79": [0.99, 9.02, 1.64], "Si80": [9.26, 10.34, 2.97], "Si83": [1.16, 7.08, 8.67], "Si87": [8.44, 1.76, 4.59], "Si89": [3.0, 1.92, 3.32], "Si91": [7.53, 8.3, 1.89], "Si92": [6.22, 8.35, 4.63], "Si94": [11.28, 2.84, 3.89], "Si97": [10.13, 7.34, 2.63], "Si108": [5.25, 0.88, 3.61], "Br112": [11.61, 0.77, 2.95]}}, {"charge": "−1", "unpaired_electrons": 1, "carriers": "some trapped elsewhere in the film", "lowest_of_the_charges_tried_at_fermi_levels": "above 2.71 eV", "formation_energy_in_r2scan_ev": 8.33, "correction_included_in_hse06_ev": -0.02, "bonds_of_the_added_Br": "Si at 2.45, Si at 2.48, Si at 2.50, Si at 2.70 Å", "shortest_new_or_shortened_unbridged_contacts_between_the_films_cations": ["Si70–Si79 at 2.21 Å"], "atoms_with_most_spin": [{"atom": "Si94", "spin": 0.57, "from_the_added_atom_angstrom": 2.9, "bonds": "N at 1.74, N at 1.77, N at 1.79 Å"}], "other_minima": [{"uncorrected_energy_over_this_in_hse06_ev": 0.57, "unpaired_electrons": 1, "carriers": "on or beside the defect"}], "unpaired_electrons_tried_in_either_method": [1], "starts": {"HSE06": 4, "r²SCAN": 29}, "largest_force_ev_per_angstrom": 0.024, "relaxed_positions_of_atoms_that_moved_over_0.15_angstrom": {"N7": [1.29, 9.78, 0.04], "N9": [8.75, 1.81, 2.7], "N10": [9.29, 0.19, 4.55], "N12": [8.85, 4.11, 7.15], "N16": [10.35, 9.04, 2.72], "N19": [3.82, 9.52, 8.76], "N21": [9.85, 3.16, 4.76], "N23": [3.72, 8.74, 0.82], "N24": [3.62, 0.38, 2.85], "N25": [7.94, 10.01, 2.0], "N27": [5.49, 9.82, 4.3], "N36": [0.47, 3.63, 1.94], "N40": [3.25, 8.23, 3.6], "N46": [2.41, 7.34, 9.89], "N47": [8.87, 7.18, 1.54], "N49": [7.18, 9.03, 5.92], "N53": [0.83, 7.22, 1.67], "N61": [4.24, 2.06, 4.44], "N63": [8.49, 1.51, 6.39], "Si65": [2.98, 8.97, 10.17], "Si68": [6.43, 0.07, 5.6], "Si70": [3.09, 9.36, 2.36], "Si79": [1.02, 9.06, 1.65], "Si80": [9.34, 10.4, 2.97], "Si83": [1.18, 7.06, 8.66], "Si87": [8.51, 1.81, 4.58], "Si91": [7.57, 8.33, 1.91], "Si92": [6.23, 8.36, 4.63], "Si94": [11.41, 3.38, 4.02], "Si97": [10.16, 7.36, 2.65], "Si108": [5.25, 0.89, 3.6], "Br112": [11.72, 0.82, 2.61]}}], "notes_on_the_results": {"warnings": ["In Si₃N₄, in both HSE06 and r²SCAN, a longer search lowered a few sites of defects in place of N by 2 eV or more, as the network rebonded about them, so these formation energies are the least settled."]}}